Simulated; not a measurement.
{"formula": "Au8Al3", "space_group": "R-3c", "property": "Mössbauer parameters", "of": {"nucleus": "197Au"}, "method": {"name": "r²SCAN", "program": "dft", "known_error": "Those of linear gold(I) were 11 to 38% too small, and those of square-planar gold(III) up to 1.9 mm/s off, most of all where the measured one is near zero."}, "notes": ["Spin–orbit coupling is left out, which can move the gradients at and beside Au. In our tests it moved some heavy elements' by next to nothing, and Bi's in Bi₂Se₃ by over half."], "caution": "Some of these results are doubtful; see the notes after them.", "structure": {"cell": {"a": 7.765, "c": 42.356}, "sites": [["Au", "12c", 0, 0, 0.0628], ["Au", "12c", 0, 0, 0.2175], ["Au", "36f", 0.0004, 0.2607, 0.1142], ["Au", "36f", 0.0003, 0.3534, 0.8503], ["Al", "6b", 0, 0, 0], ["Al", "12c", 0, 0, 0.1563], ["Al", "18e", 0.3167, 0, 0.25]], "relaxed_in": "r²SCAN", "starting_structure": "a calculated one from the Materials Project"}, "values": {"sites": {"Au1": {"isomer_shift_mm_per_s": null, "quadrupole_splitting_mm_per_s": 0.53, "Vzz_1e21_V_per_m2": 5.03, "asymmetry": 0, "Vzz_axis": "along c (towards a neighbouring Al)"}, "Au2": {"isomer_shift_mm_per_s": null, "quadrupole_splitting_mm_per_s": -0.07}, "Au3": {"isomer_shift_mm_per_s": null, "quadrupole_splitting_mm_per_s": 1.48, "Vzz_1e21_V_per_m2": 13.1, "asymmetry": 0.63, "Vzz_axis": "at 74° to its shortest bond (to Al)"}, "Au4": {"isomer_shift_mm_per_s": null, "quadrupole_splitting_mm_per_s": 1.2, "Vzz_1e21_V_per_m2": 11.3, "asymmetry": 0.13, "Vzz_axis": "at 61° to its shortest bond (to Al)"}}}, "ground_state": {"method": "r²SCAN", "program": "dft", "energy_above_hull_meV_per_atom": 0, "magnetic_order": "none"}, "notes_on_the_results": {"notes": ["The parameters are for atoms at rest. Velocities are for the γ ray of 77.3 keV. The splitting has the sign of eQVzz, for the ground level's tabulated quadrupole moment Q of +547 mb (Stone, IAEA, INDC(NDS)-0833, 2021). A site's number counts its element's sites in the structure's order.", "At Au1 the isomer shift comes out as +1.09 mm/s.", "At Au1, a coarser mesh of k-points changes the quadrupole splitting by 0.03 mm/s.", "At Au2 the isomer shift comes out as +1.69 mm/s.", "At Au2, a coarser mesh of k-points changes the quadrupole splitting by 0.05 mm/s.", "So its gradient, in 10²¹ V/m², isn't given as a value: Vzz = −0.68 along c (along its bonds to Al and Au) and η = 0.", "At Au3 the isomer shift comes out as +0.70 mm/s.", "At Au4 the isomer shift comes out as +1.08 mm/s.", "By Löwdin's projections in the DFT code, Au1's d orbitals hold 9.68 electrons, and dxy + dx²−y² − (dxz + dyz)/2 − dz² is −0.01, with z along the axis of Vzz; Au3's d orbitals hold 9.69 electrons, and dxy + dx²−y² − (dxz + dyz)/2 − dz² is −0.05, with z along the axis of Vzz; Au4's d orbitals hold 9.67 electrons, and dxy + dx²−y² − (dxz + dyz)/2 − dz² is −0.04, with z along the axis of Vzz. These counts move charge from anions to cations, so they compare only between sites with like neighbours, and to about 0.03 electron. A positive imbalance makes Vzz more positive, but uneven p orbitals, which aren't counted, often outweigh it.", "The isomer shift is against a source in Pt, from the density at the nucleus by a straight line that is fitted to the measured shifts of 12 sites. It misses those by nearly a fifth of their range, so the shift isn't given as a value."]}, "run_times": {"this_property": ["r²SCAN single point with electric field gradients (44 atoms, 196 k-points): 88 s on 16 vCPUs (Intel Xeon).", "r²SCAN single point with electric field gradients on a coarser k-mesh as a check (44 atoms, 81 k-points): 2.0 min on 4 vCPUs (Intel Xeon).", "r²SCAN single point (44 atoms, 196 k-points): 78 s on 16 vCPUs (AMD EPYC).", "Together these used 52 vCPU-minutes."]}}